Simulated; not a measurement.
{"series": "On fluorinated monoclinic HfO₂(-111), with 18.3 F per nm², one Hf atom takes one HCOO after another", "what_changes": "their number", "about": "These values are gathered from the members' own records, and the series may have further members that aren't given here. A pair of members is compared in the methods that have both. The methods disagree on it if two put it in opposite orders, each by more than any stated margin, and it's otherwise too close to tell if one is within that margin. Signs are counted likewise. A percentage is null where the mean size is within the margin. Agreement between methods doesn't show that they're right.", "quantities": [{"quantity": "the energy to take up the last ligand from its acid, in eV", "methods_and_checks": ["A model of a step in thermal atomic layer etching. Materials and reagents are varied systematically, so this pair needn't be a known or workable etch. Each value is the energy of its equation's right side less the left, so a large positive one is a very unfavourable step. What isn't in square brackets is a gas. Each gas is the one written molecule, though some would condense or form dimers, as those of Al and Ga do strongly. Plane-wave PAW DFT, with no zero-point terms. Learned potentials proposed the structures, r²SCAN+rVV10 converged them, and any other method is a single point on those. RPBE has no dispersion term, so can put a state that dispersion binds, as it does a large adsorbed molecule, far too high. This sort missed our check against the temperatures at which chlorosilanes and TiCl₄ begin to etch fluoride powders, which tests only an order. Over 17 cases, the energy of an atom's whole removal from one flat face in r²SCAN+rVV10 put 28 of 38 like pairs (74%) in the measured order, where the mark was 75% and chance gives 50%. Those cases rest on seven slabs, and no other ligand or sort of surface was tested. With two or more ligands on the atom, one search alone can miss a far lower form. "], "members": [{"member": "1", "note": "[surface] + HCOOH → [Hf with 1 HCOO] + HF. It starts from a rebuilt surface, 1.19 eV below the prepared one in r²SCAN+rVV10, in which the Hf atom has already come out onto the surface, 6.3 Å from its site, and has 6 F as neighbours. An O and an F have also traded sites 8 Å from that atom, which gives 0.2 eV of that gain. With 1 HCOO, 1 of the surface's own O has changed site. That state's energy includes this, on which the methods can differ much. With 1 HCOO, the Hf atom has moved 6.6 Å from its place in the rebuilt surface. The whole face can rebuild to a lower form. Its own record lists a doubt.", "r²SCAN+rVV10": -0.56, "HSE06-D3(BJ)": -0.48, "rev-vdW-DF2": -0.25, "RPBE": 0.88, "ωB97M-V": -0.63}, {"member": "2", "note": "[Hf with 1 HCOO] + HCOOH → [Hf with 2 HCOO] + HF. It starts from a rebuilt surface, 1.19 eV below the prepared one in r²SCAN+rVV10, in which the Hf atom has already come out onto the surface, 6.3 Å from its site, and has 6 F as neighbours. An O and an F have also traded sites 8 Å from that atom, which gives 0.2 eV of that gain. With 1 HCOO, 1 of the surface's own O has changed site. That state's energy includes this, on which the methods can differ much. With 1 HCOO, the Hf atom has moved 6.6 Å from its place in the rebuilt surface. With 2 HCOO, 1 of the surface's own O has changed site. That state's energy includes this, on which the methods can differ much. With 2 HCOO, the Hf atom has moved 5.9 Å from its place in the rebuilt surface. The whole face can rebuild to a lower form. Its own record lists a doubt.", "r²SCAN+rVV10": -0.22, "HSE06-D3(BJ)": -0.31, "rev-vdW-DF2": -0.1, "RPBE": 0.33, "ωB97M-V": -0.21}, {"member": "3", "note": "[Hf with 2 HCOO] + HCOOH → [Hf with 3 HCOO] + HF. It starts from a rebuilt surface, 1.19 eV below the prepared one in r²SCAN+rVV10, in which the Hf atom has already come out onto the surface, 6.3 Å from its site, and has 6 F as neighbours. An O and an F have also traded sites 8 Å from that atom, which gives 0.2 eV of that gain. With 2 HCOO, 1 of the surface's own O has changed site. That state's energy includes this, on which the methods can differ much. With 2 HCOO, the Hf atom has moved 5.9 Å from its place in the rebuilt surface. With 3 HCOO, 1 of the surface's own O has changed site. That state's energy includes this, on which the methods can differ much. With 3 HCOO, the Hf atom has moved 5.7 Å from its place in the rebuilt surface. The whole face can rebuild to a lower form. Its own record lists a doubt.", "r²SCAN+rVV10": -0.22, "HSE06-D3(BJ)": -0.09, "rev-vdW-DF2": -0.08, "RPBE": 0.58, "ωB97M-V": -0.38}, {"member": "4", "note": "[Hf with 3 HCOO] + HCOOH → [Hf with 4 HCOO] + HF. It starts from a rebuilt surface, 1.19 eV below the prepared one in r²SCAN+rVV10, in which the Hf atom has already come out onto the surface, 6.3 Å from its site, and has 6 F as neighbours. An O and an F have also traded sites 8 Å from that atom, which gives 0.2 eV of that gain. With 3 HCOO, 1 of the surface's own O has changed site. That state's energy includes this, on which the methods can differ much. With 3 HCOO, the Hf atom has moved 5.7 Å from its place in the rebuilt surface. With 4 HCOO, 1 of the surface's own O has changed site. That state's energy includes this, on which the methods can differ much. With 4 HCOO, the Hf atom has moved 5.6 Å from its place in the rebuilt surface. The whole face can rebuild to a lower form. Its own record lists a doubt.", "r²SCAN+rVV10": -0.32, "HSE06-D3(BJ)": -0.34, "rev-vdW-DF2": -0.21, "RPBE": 0.38, "ωB97M-V": -0.4}], "agreement": {"margin": 0.03, "all methods but RPBE": {"on_each_member's_sign": {"agree": 4, "disagree": 0}, "on_each_pair's_order": {"agree": 3, "disagree": 1, "too_close_to_tell": 2}}, "all methods": {"on_each_member's_sign": {"agree": 0, "disagree": 4}, "on_each_pair's_order": {"agree": 0, "disagree": 5, "too_close_to_tell": 1}}, "HSE06-D3(BJ) against r²SCAN+rVV10": {"on_each_member's_sign": {"agree": 4, "disagree": 0}, "on_each_pair's_order": {"agree": 4, "disagree": 0, "too_close_to_tell": 2}, "mean_difference": 0.025, "mean_absolute_difference_as_percent_of_the_mean_size": 24.2, "mean_absolute_difference_in_changes_between_members_as_percent_of_their_mean_size": 67.9}, "rev-vdW-DF2 against r²SCAN+rVV10": {"on_each_member's_sign": {"agree": 4, "disagree": 0}, "on_each_pair's_order": {"agree": 5, "disagree": 0, "too_close_to_tell": 1}, "mean_difference": 0.17, "mean_absolute_difference_as_percent_of_the_mean_size": 51.5, "mean_absolute_difference_in_changes_between_members_as_percent_of_their_mean_size": 55.4}, "ωB97M-V against r²SCAN+rVV10": {"on_each_member's_sign": {"agree": 4, "disagree": 0}, "on_each_pair's_order": {"agree": 4, "disagree": 0, "too_close_to_tell": 2}, "mean_difference": -0.075, "mean_absolute_difference_as_percent_of_the_mean_size": 24.2, "mean_absolute_difference_in_changes_between_members_as_percent_of_their_mean_size": 46.4}, "RPBE against r²SCAN+rVV10": {"on_each_member's_sign": {"agree": 0, "disagree": 4}, "on_each_pair's_order": {"agree": 1, "disagree": 4, "too_close_to_tell": 1}, "mean_difference": 0.872, "mean_absolute_difference_as_percent_of_the_mean_size": 264.4, "mean_absolute_difference_in_changes_between_members_as_percent_of_their_mean_size": 247.3}}}, {"quantity": "the energy for the atom to leave with its ligands, in eV", "methods_and_checks": ["A model of a step in thermal atomic layer etching. Materials and reagents are varied systematically, so this pair needn't be a known or workable etch. Each value is the energy of its equation's right side less the left, so a large positive one is a very unfavourable step. What isn't in square brackets is a gas. Each gas is the one written molecule, though some would condense or form dimers, as those of Al and Ga do strongly. Plane-wave PAW DFT, with no zero-point terms. Learned potentials proposed the structures, r²SCAN+rVV10 converged them, and any other method is a single point on those. RPBE has no dispersion term, so can put a state that dispersion binds, as it does a large adsorbed molecule, far too high. This sort missed our check against the temperatures at which chlorosilanes and TiCl₄ begin to etch fluoride powders, which tests only an order. Over 17 cases, the energy of an atom's whole removal from one flat face in r²SCAN+rVV10 put 28 of 38 like pairs (74%) in the measured order, where the mark was 75% and chance gives 50%. Those cases rest on seven slabs, and no other ligand or sort of surface was tested. With two or more ligands on the atom, one search alone can miss a far lower form. "], "members": [{"member": "1", "note": "[Hf with 1 HCOO] → [vacancy] + HfF₃(HCOO). It starts from a rebuilt surface, 1.19 eV below the prepared one in r²SCAN+rVV10, in which the Hf atom has already come out onto the surface, 6.3 Å from its site, and has 6 F as neighbours. An O and an F have also traded sites 8 Å from that atom, which gives 0.2 eV of that gain. With 1 HCOO, 1 of the surface's own O has changed site. That state's energy includes this, on which the methods can differ much. With 1 HCOO, the Hf atom has moved 6.6 Å from its place in the rebuilt surface. The whole face can rebuild to a lower form. Its own record lists a doubt.", "r²SCAN+rVV10": 3.52, "HSE06-D3(BJ)": 3.27, "rev-vdW-DF2": 2.7, "RPBE": 0.55, "ωB97M-V": 3.66}, {"member": "2", "note": "[Hf with 2 HCOO] → [vacancy] + HfF₂(HCOO)₂. It starts from a rebuilt surface, 1.19 eV below the prepared one in r²SCAN+rVV10, in which the Hf atom has already come out onto the surface, 6.3 Å from its site, and has 6 F as neighbours. An O and an F have also traded sites 8 Å from that atom, which gives 0.2 eV of that gain. With 2 HCOO, 1 of the surface's own O has changed site. That state's energy includes this, on which the methods can differ much. With 2 HCOO, the Hf atom has moved 5.9 Å from its place in the rebuilt surface. The whole face can rebuild to a lower form. Its own record lists a doubt.", "r²SCAN+rVV10": 3.85, "HSE06-D3(BJ)": 3.72, "rev-vdW-DF2": 2.99, "RPBE": 0.6, "ωB97M-V": 3.92}, {"member": "3", "note": "[Hf with 3 HCOO] → [vacancy] + HfF(HCOO)₃. It starts from a rebuilt surface, 1.19 eV below the prepared one in r²SCAN+rVV10, in which the Hf atom has already come out onto the surface, 6.3 Å from its site, and has 6 F as neighbours. An O and an F have also traded sites 8 Å from that atom, which gives 0.2 eV of that gain. With 3 HCOO, 1 of the surface's own O has changed site. That state's energy includes this, on which the methods can differ much. With 3 HCOO, the Hf atom has moved 5.7 Å from its place in the rebuilt surface. The whole face can rebuild to a lower form. Its own record lists a doubt.", "r²SCAN+rVV10": 4.16, "HSE06-D3(BJ)": 3.94, "rev-vdW-DF2": 3.24, "RPBE": 0.42, "ωB97M-V": 4.38}, {"member": "4", "note": "[Hf with 4 HCOO] → [vacancy] + Hf(HCOO)₄. It starts from a rebuilt surface, 1.19 eV below the prepared one in r²SCAN+rVV10, in which the Hf atom has already come out onto the surface, 6.3 Å from its site, and has 6 F as neighbours. An O and an F have also traded sites 8 Å from that atom, which gives 0.2 eV of that gain. With 4 HCOO, 1 of the surface's own O has changed site. That state's energy includes this, on which the methods can differ much. With 4 HCOO, the Hf atom has moved 5.6 Å from its place in the rebuilt surface. The whole face can rebuild to a lower form. Its own record lists a doubt.", "r²SCAN+rVV10": 4.69, "HSE06-D3(BJ)": 4.54, "rev-vdW-DF2": 3.74, "RPBE": 0.56, "ωB97M-V": 4.96}], "agreement": {"margin": 0.03, "all methods but RPBE": {"on_each_member's_sign": {"agree": 4, "disagree": 0}, "on_each_pair's_order": {"agree": 6, "disagree": 0}}, "all methods": {"on_each_member's_sign": {"agree": 4, "disagree": 0}, "on_each_pair's_order": {"agree": 2, "disagree": 3, "too_close_to_tell": 1}}, "HSE06-D3(BJ) against r²SCAN+rVV10": {"on_each_member's_sign": {"agree": 4, "disagree": 0}, "on_each_pair's_order": {"agree": 6, "disagree": 0}, "mean_difference": -0.188, "mean_absolute_difference_as_percent_of_the_mean_size": 4.6, "mean_absolute_difference_in_changes_between_members_as_percent_of_their_mean_size": 11.3}, "rev-vdW-DF2 against r²SCAN+rVV10": {"on_each_member's_sign": {"agree": 4, "disagree": 0}, "on_each_pair's_order": {"agree": 6, "disagree": 0}, "mean_difference": -0.887, "mean_absolute_difference_as_percent_of_the_mean_size": 21.9, "mean_absolute_difference_in_changes_between_members_as_percent_of_their_mean_size": 11.8}, "ωB97M-V against r²SCAN+rVV10": {"on_each_member's_sign": {"agree": 4, "disagree": 0}, "on_each_pair's_order": {"agree": 6, "disagree": 0}, "mean_difference": 0.175, "mean_absolute_difference_as_percent_of_the_mean_size": 4.3, "mean_absolute_difference_in_changes_between_members_as_percent_of_their_mean_size": 17.8}, "RPBE against r²SCAN+rVV10": {"on_each_member's_sign": {"agree": 4, "disagree": 0}, "on_each_pair's_order": {"agree": 2, "disagree": 3, "too_close_to_tell": 1}, "mean_difference": -3.52, "mean_absolute_difference_as_percent_of_the_mean_size": 86.9, "mean_absolute_difference_in_changes_between_members_as_percent_of_their_mean_size": 103.9}}}, {"quantity": "the energy of the whole removal from this site, in eV", "methods_and_checks": ["A model of a step in thermal atomic layer etching. Materials and reagents are varied systematically, so this pair needn't be a known or workable etch. Each value is the energy of its equation's right side less the left, so a large positive one is a very unfavourable step. What isn't in square brackets is a gas. Each gas is the one written molecule, though some would condense or form dimers, as those of Al and Ga do strongly. Plane-wave PAW DFT, with no zero-point terms. Learned potentials proposed the structures, r²SCAN+rVV10 converged them, and any other method is a single point on those. RPBE has no dispersion term, so can put a state that dispersion binds, as it does a large adsorbed molecule, far too high. This sort missed our check against the temperatures at which chlorosilanes and TiCl₄ begin to etch fluoride powders, which tests only an order. Over 17 cases, the energy of an atom's whole removal from one flat face in r²SCAN+rVV10 put 28 of 38 like pairs (74%) in the measured order, where the mark was 75% and chance gives 50%. Those cases rest on seven slabs, and no other ligand or sort of surface was tested. With two or more ligands on the atom, one search alone can miss a far lower form. "], "members": [{"member": "1", "note": "[surface] + HCOOH → [vacancy] + HfF₃(HCOO) + HF. It starts from a rebuilt surface, 1.19 eV below the prepared one in r²SCAN+rVV10, in which the Hf atom has already come out onto the surface, 6.3 Å from its site, and has 6 F as neighbours. An O and an F have also traded sites 8 Å from that atom, which gives 0.2 eV of that gain. The whole face can rebuild to a lower form. Its own record lists a doubt.", "r²SCAN+rVV10": 2.96, "HSE06-D3(BJ)": 2.79, "rev-vdW-DF2": 2.45, "RPBE": 1.43, "ωB97M-V": 3.02}, {"member": "2", "note": "[surface] + 2 HCOOH → [vacancy] + HfF₂(HCOO)₂ + 2 HF. It starts from a rebuilt surface, 1.19 eV below the prepared one in r²SCAN+rVV10, in which the Hf atom has already come out onto the surface, 6.3 Å from its site, and has 6 F as neighbours. An O and an F have also traded sites 8 Å from that atom, which gives 0.2 eV of that gain. The whole face can rebuild to a lower form. Its own record lists a doubt.", "r²SCAN+rVV10": 3.07, "HSE06-D3(BJ)": 2.93, "rev-vdW-DF2": 2.64, "RPBE": 1.81, "ωB97M-V": 3.08}, {"member": "3", "note": "[surface] + 3 HCOOH → [vacancy] + HfF(HCOO)₃ + 3 HF. It starts from a rebuilt surface, 1.19 eV below the prepared one in r²SCAN+rVV10, in which the Hf atom has already come out onto the surface, 6.3 Å from its site, and has 6 F as neighbours. An O and an F have also traded sites 8 Å from that atom, which gives 0.2 eV of that gain. The whole face can rebuild to a lower form. Its own record lists a doubt.", "r²SCAN+rVV10": 3.16, "HSE06-D3(BJ)": 3.06, "rev-vdW-DF2": 2.81, "RPBE": 2.21, "ωB97M-V": 3.16}, {"member": "4", "note": "[surface] + 4 HCOOH → [vacancy] + Hf(HCOO)₄ + 4 HF. It starts from a rebuilt surface, 1.19 eV below the prepared one in r²SCAN+rVV10, in which the Hf atom has already come out onto the surface, 6.3 Å from its site, and has 6 F as neighbours. An O and an F have also traded sites 8 Å from that atom, which gives 0.2 eV of that gain. The whole face can rebuild to a lower form. Its own record lists a doubt.", "r²SCAN+rVV10": 3.37, "HSE06-D3(BJ)": 3.32, "rev-vdW-DF2": 3.11, "RPBE": 2.74, "ωB97M-V": 3.35}], "agreement": {"margin": 0.03, "all methods but RPBE": {"on_each_member's_sign": {"agree": 4, "disagree": 0}, "on_each_pair's_order": {"agree": 6, "disagree": 0}}, "all methods": {"on_each_member's_sign": {"agree": 4, "disagree": 0}, "on_each_pair's_order": {"agree": 6, "disagree": 0}}, "HSE06-D3(BJ) against r²SCAN+rVV10": {"on_each_member's_sign": {"agree": 4, "disagree": 0}, "on_each_pair's_order": {"agree": 6, "disagree": 0}, "mean_difference": -0.115, "mean_absolute_difference_as_percent_of_the_mean_size": 3.7, "mean_absolute_difference_in_changes_between_members_as_percent_of_their_mean_size": 30.3}, "rev-vdW-DF2 against r²SCAN+rVV10": {"on_each_member's_sign": {"agree": 4, "disagree": 0}, "on_each_pair's_order": {"agree": 6, "disagree": 0}, "mean_difference": -0.387, "mean_absolute_difference_as_percent_of_the_mean_size": 12.3, "mean_absolute_difference_in_changes_between_members_as_percent_of_their_mean_size": 62.9}, "ωB97M-V against r²SCAN+rVV10": {"on_each_member's_sign": {"agree": 4, "disagree": 0}, "on_each_pair's_order": {"agree": 6, "disagree": 0}, "mean_difference": 0.0125, "mean_absolute_difference_as_percent_of_the_mean_size": 0.7, "mean_absolute_difference_in_changes_between_members_as_percent_of_their_mean_size": 18.9}, "RPBE against r²SCAN+rVV10": {"on_each_member's_sign": {"agree": 4, "disagree": 0}, "on_each_pair's_order": {"agree": 6, "disagree": 0}, "mean_difference": -1.09, "mean_absolute_difference_as_percent_of_the_mean_size": 34.8, "mean_absolute_difference_in_changes_between_members_as_percent_of_their_mean_size": 228.0}}}]}